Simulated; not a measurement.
{"formula": "V2O3", "space_group": "C2/c", "property": "band gap", "method": {"name": "HSE06, without phonons or spin–orbit coupling", "program": "dft", "known_error": "In our tests on seven magnetic oxides of Ti or V, HSE06's gap was 0.9 to 2.2 eV wider than the measured one."}, "notes": ["Whether the gap is direct is judged in the zone of the magnetic cell, which is twice as large as the crystal's primitive cell and folds its bands.", "HSE06 can hold up moments and open a false gap in a compound that is really a metal, as many with one d electron or a mixed valence are.", "The remaining notes are on the crystal's structure and ground state.", "r²SCAN+U can choose the wrong magnetic order, or give one to a crystal that really has none."], "caution": "The crystal's structure or ground state is in some doubt; see the notes after the results.", "structure": {"cell": {"a": 8.631, "b": 5.074, "c": 5.545, "beta": 123.34}, "sites": [["V", "8f", 0.0955, 0.2469, 0.0482], ["O", "4e", 0, 0.0696, 0.25], ["O", "8f", 0.1527, 0.4, 0.7579]], "relaxed_in": "r²SCAN+U (U = 1 eV on V)", "starting_structure": "a measured one from the Crystallography Open Database"}, "values": {"band_gap_eV": 2.12, "gap_type": "indirect", "least_direct_gap_eV": 2.21, "sizes_of_the_largest_moments_within_atomic_spheres_μB": {"V": 1.48}}, "measured": ["The measured band gap is 0.6 eV, at an unstated temperature, taken here to be of the form with space group C2/c (quoted by Kuklin et al., Molecules, 2022).", "The measured optical gap is about 0.5 eV, at 100 K, by reflectance and ellipsometry, on a polycrystalline film, taken here to be of the form with space group C2/c (Qazilbash et al., arXiv:0803.2739, 2008).", "A measured gap includes the effects of vibrations and of spin–orbit coupling, which usually narrow it, and an optical one is lower again by the exciton's binding. Where the gap is indirect, a value that isn't said to be direct or indirect may be the lowest direct gap.", "A measured optical gap includes the effect of vibrations, which usually narrow it, by as much as 1 eV in the widest gaps. The exciton's binding lowers it too, and only some calculations include that. It can lie above a calculated one where the gap is indirect or forbidden, or where it is read from a Tauc plot, which depends on the kind of transition that is assumed.", "Measured: band gap 0.75 eV (monoclinic, antiferromagnetic insulator, single crystal, optical conductivity).", "Measured: optical gap 0.66 eV (monoclinic, low-temperature insulating phase).", "Measured: ordered moment 1.2 μB (monoclinic, for V, low-temperature insulating phase).", "Measured: ordered moment 1.2 μB (monoclinic, for V, antiferromagnetic phase)."], "ground_state": {"method": "r²SCAN+U", "program": "dft", "energy_above_hull_meV_per_atom": 0, "band_gap_eV": 0.77, "magnetic_order": "antiferromagnetic", "kind_of_order_is_decided_in_this_method": false}, "notes_on_the_results": {"notes": ["The remaining notes are on the crystal's structure and ground state.", "The magnetic order is undecided, since the states that were compared may fill their orbitals differently.", "Against the structure on which the magnetic orders were first compared, the lowest one's relaxation strains the crystal by up to 2.5% and shifts atoms by up to 0.07 Å."]}, "run_times": {"this_property": ["HSE06 single point with band energies (20 atoms, 32 k-points, bands at 4 k-points, spin-polarised): 5.5 min on 16 vCPUs (Intel Xeon)."]}}